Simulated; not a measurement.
{"formula": "Zr", "space_group": "P6/mmm", "property": "surface energy and work function", "of": {"face": "(0 0 0 1)", "termination": "half a plane of Zr, with 2 Zr at 1.58 Å beneath it as cut"}, "method": {"name": "r²SCAN on a slab", "program": "dft", "known_error": "In our r²SCAN tests, work functions were 0.2 eV too low on average and up to 0.7 (37 faces of 16 crystals), and five elements' mean surface energies within 21% of measurement; compounds' are untested."}, "notes": ["The surface stress is rough: in our test on one face of a metal, it went from 0.8 to 1.9 N/m with the mesh and the thickness.", "The cut leaves half of one plane on each side, and a face that ends in a whole plane can have very different values.", "The cut breaks 40.9 Zr–Zr (3.16 to 3.31 Å) bonds per nm², for the two new faces together.", "The slab is bare and stoichiometric. A learned potential (PET-OMat) chose its cut and starting positions, from which r²SCAN relaxed it. A reconstruction may have been missed, and no other thickness was tried."], "values": {"surface_energy_J_per_m2": 2.0, "work_function_eV": 3.44, "tensile_surface_stress_averaged_over_directions_N_per_m": 1.0, "outer_atoms_move_out_from_slab_middle_A": {"Zr": -0.3}}, "measured": ["Measured on Zr (α (hcp), P63/mmc): mean surface energy 1.9 J/m².", "Measured on Zr (P63/mmc): work function 4.21 eV (polycrystal, thermionic).", "Measured on Zr (P63/mmc): work function 3.9 eV (thermionic emission)."], "structure": {"cell": {"a": 5.039, "c": 3.157}, "sites": [["Zr", "1a", 0, 0, 0], ["Zr", "2d", "1/3", "2/3", 0.5]], "relaxed_in": "r²SCAN", "starting_structure": "a calculated one from the Materials Cloud three-dimensional crystals database, as copied in the data set Massive Atomic Diversity", "slab": {"atoms": 30, "thickness_A": 15.8, "surface_cell": {"a": 5.04, "b": 8.73, "gamma": 90.0}}}, "ground_state": {"method": "r²SCAN", "program": "dft", "energy_above_hull_meV_per_atom": 0, "magnetic_order": "none"}, "notes_on_the_results": {"notes": ["Another cut of this face gives 1.94 J/m², as the mean of its two sides."]}, "run_times": {"this_property": ["The learned potential PET-OMat, first guess at the structure, which DFT may not use (3 atoms): 8 s on 4 vCPUs (AMD EPYC).", "The learned potential PET-OMat, screening and relaxations of candidate slabs, 3 runs (at most 112 atoms): from 29 s (1 face) to 86 s (11 faces) on 16 vCPUs, summing to 2.4 min.", "r²SCAN relaxation in a fixed cell, 5 runs (cell with vacuum): from 13 s (15 atoms, 64 k-points, 6 steps) to 44 s (30 atoms, 40 k-points, 5 steps) on 16 vCPUs (AMD EPYC), summing to 2.4 min.", "r²SCAN single point, 6 runs: from 10 s (6 atoms, 1,617 k-points) to 42 s (24 atoms, 108 k-points, cell with vacuum) on 16 vCPUs (AMD EPYC), summing to 2.3 min.", "r²SCAN single point, 4 runs: from 8 s (3 atoms, 2,541 k-points) to 30 s (15 atoms, 121 k-points, cell with vacuum) on 4 vCPUs (AMD EPYC), summing to 79 s.", "Together these used 2.0 vCPU-hours.", "These runs were for 5 cuts of its faces together."]}}